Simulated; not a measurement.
{"formula": "NaTl3Pa2Te6", "space_group": "C2/m", "property": "altermagnetism and spin splitting", "method": {"name": "r²SCAN+rVV10", "program": "dft", "known_error": "Its classing of a given order agreed with a second analysis for all 137 antiferromagnets in our tests, so it is as sure as the calculated order and structure."}, "notes": ["These values belong to the calculated collinear order, which may well not be the real one, and another order would have others.", "The values leave out spin–orbit coupling.", "The remaining notes are on the crystal's structure and ground state.", "Few compounds of Pa have been made, so a missing competing phase is likelier than usual.", "A partly filled 5f shell has several states in r²SCAN, and a calculation can end in one that is up to 0.1 eV per atom above the lowest, with another gap and another ranking of the magnetic orders.", "The moments on protactinium are the spins alone, without the orbital moment, which opposes the spin and is usually as large or larger. The real moments on protactinium, and their order, may be quite different, or they may vanish.", "With moments on an open 5f shell, the gap in r²SCAN+rVV10 was typically one to two thirds of HSE06's in our tests, both without spin–orbit coupling, which may narrow them.", "With spin–orbit coupling a gap in r²SCAN+rVV10 is usually too narrow, so it needn't be nearer the real one than the gap without.", "r²SCAN+rVV10 can choose the wrong magnetic order, or give one to a crystal that really has none."], "caution": "The crystal's structure or ground state is in some doubt; see the notes after the results.", "values": {"is_altermagnet": false, "largest_spin_moment_within_a_sphere_μB": 1.04}, "structure": {"cell": {"a": 20.767, "b": 4.505, "c": 9.571, "beta": 108.67}, "sites": [["Na", "2a", 0, 0, 0], ["Tl", "2c", 0, 0, 0.5], ["Tl", "4i", 0.3447, 0, 0.1754], ["Pa", "4i", 0.3368, 0, 0.6805], ["Te", "4i", 0.17, 0, 0.1032], ["Te", "4i", 0.1749, 0, 0.5572], ["Te", "4i", 0.4856, 0, 0.7544]], "relaxed_in": "r²SCAN+rVV10", "starting_structure": "a calculated one from the Alexandria database"}, "ground_state": {"method": "r²SCAN+rVV10", "program": "dft", "energy_above_hull_meV_per_atom": 38, "magnetic_order": "antiferromagnetic"}, "notes_on_the_results": {"notes": ["In the calculated order, spins are opposed in all of the Pa–Pa pairs at 4.50 Å and in half at 4.69 Å. The real crystal's pattern can be another.", "It isn't an altermagnet, since a translation takes one spin's atoms to the other's, which makes the two spins' bands the same at every k-point. None of the orders that were searched is one.", "The remaining notes are on the crystal's structure and ground state.", "The ground state's band edges weren't searched for again with spin–orbit coupling, so its gap with that may be too wide."]}}